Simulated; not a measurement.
{"formula": "LiMnAsO4", "space_group": "Pnma", "property": "magnetic ground state among collinear orders", "method": {"name": "r²SCAN+U (U = 1.7 eV on Mn)", "program": "dft", "known_error": "On oxides and halides with a U in our tests, it told rightly whether a magnet has a net moment or is an antiferromagnet in 158 of 184, missed measured ordered moments by 0.3 μB on average, and gave an order to 10 of 11 that really have none. Its competing phases and elements may have used any of our builds. Put on one zero, their energies agreed within 0.13 meV per atom in nine of ten, but about one magnetic run in fifty ended in another state."}, "notes": ["The moments are spins alone, and a site's is that within a sphere whose radius is about 0.4 of its atom's shortest bond.", "In our tests on oxides of divalent Mn or Ni, the gap in r²SCAN with a U was mostly too narrow, by up to 1.8 eV."], "caution": "Some of these results are doubtful; see the notes after them.", "values": {"magnetic_order": "antiferromagnetic", "kind_of_order_is_decided_in_this_method": true, "net_moment_μB_per_formula_unit": 0.0, "site_moments_μB": {"Mn": [4.24, -4.24]}, "list_of_orders": [{"order": "the ground state's order (spins opposed in all of the Mn–Mn pairs at 3.98 Å and all at 5.69 Å)", "energy_meV_per_magnetic_atom": -14.5}, {"order": "spins opposed in all of the Mn–Mn pairs at 3.98 Å and none at 5.69 Å", "energy_meV_per_magnetic_atom": -11.8}, {"order": "spins opposed in half of the Mn–Mn pairs at 3.98 Å, half at 5.69 Å and none at 5.84 Å", "energy_meV_per_magnetic_atom": -8.6}, {"order": "spins opposed in half of the Mn–Mn pairs at 3.98 Å, half at 5.69 Å and half at 5.84 Å", "energy_meV_per_magnetic_atom": -8.5}, {"order": "parallel spins", "energy_meV_per_magnetic_atom": 0}]}, "structure": {"cell": {"a": 10.734, "b": 6.164, "c": 4.916}, "sites": [["Li", "4a", 0, 0, 0], ["Mn", "4c", 0.2229, 0.25, 0.484], ["As", "4c", 0.41, 0.25, 0.9249], ["O", "4c", 0.0538, 0.25, 0.7169], ["O", "4c", 0.407, 0.25, 0.2657], ["O", "8d", 0.1639, 0.5358, 0.2753]], "relaxed_in": "r²SCAN+U (U = 1.7 eV on Mn)", "starting_structure": "a calculated one from the Materials Project"}, "ground_state": {"method": "r²SCAN+U", "program": "dft", "energy_above_hull_meV_per_atom": 0}, "notes_on_the_results": {"notes": ["By their coarse meshes of k-points, the list's energies can be several meV off.", "Spins are opposed in all of the Mn–Mn pairs at 3.98 Å and in none at 4.92 Å. The spins form alternating (010) layers, 3.1 Å apart.", "This is the lowest state found from 14 collinear starts. The list's distances and energies, per Mn, are from rougher runs with fewer k-points, on the structure relaxed from parallel spins. With the full k-points, and relaxed only where that promised a gain, this state lies 14.4 meV per Mn below parallel spins. Relaxing this order promised next to no gain, so its structure is the one to which the parallel start relaxed. The list leaves out further states, from −8.4 up."]}}